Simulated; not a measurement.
{"formula": "TeSe4", "space_group": "Cc", "property": "Seebeck coefficient against doping and temperature", "of": {"carriers": "holes"}, "method": {"name": "Boltzmann equation at a constant relaxation time, on r²SCAN's bands with spin–orbit coupling and without rVV10", "program": "The DFT code and BoltzTraP2 26.3.1", "known_error": "In our tests on 18 doped crystals with gaps under 1 eV in r²SCAN, it missed 76 measured coefficients by 24 μV/K in the median, and nine in ten by under 100. Our checks add no k-points between the lines that a note describes, so a value can occasionally be off by several times what they show, above all where many bands cross near an edge, as in a supercell."}, "notes": ["Each mass is that of one parabolic band with as many holes and the same conductivity or Seebeck coefficient. Those are of the holes alone, and count the undoped crystal's own among them.", "While one sign of carrier conducts, the coefficient depends on how the relaxation time changes with energy, and not on its length. The second set of values has scattering in proportion to the density of states, which in doped crystals missed measurements by more, nearly always falling short, and sometimes had the wrong sign.", "The highest power factor is sought among the dopings of 10¹⁷ to 10²¹ per cm³ that give the coefficient the carriers' own sign, and leave the Fermi level within 0.5 eV of the gap.", "Doping only moves the Fermi level in the static crystal's bands, which is crude at 10²¹ per cm³. Phonon drag and polarons are left out, and whether the crystal can be so doped or so heated isn't calculated.", "The remaining notes are on the crystal's structure and ground state.", "Without spin–orbit coupling, a narrow gap in r²SCAN+rVV10 of a compound of Sb, Te, Hg or Tl can be too wide as well as too narrow."], "caution": "Some of these results are doubtful; see the notes after them.", "structure": {"cell": {"a": 14.878, "b": 4.822, "c": 10.174, "beta": 118.16}, "sites": [["Te", "4a", 0, 0.2116, 0], ["Se", "4a", 0.0762, 0.4433, 0.7494], ["Se", "4a", 0.1505, 0.1501, 0.6499], ["Se", "4a", 0.3561, 0.4734, 0.5494], ["Se", "4a", 0.3942, 0.305, 0.7836]], "relaxed_in": "r²SCAN+rVV10", "starting_structure": "a calculated one from the Alexandria database"}, "values": {"net_doping_per_cm3": [1e+18, 1e+19, 1e+20, 1e+21], "seebeck_coefficient_microvolt_per_K": {"300 K": [560, 363, 173, 29], "600 K": [591, 432, 236, 59], "900 K": [203, 386, 271, 85]}, "seebeck_coefficient_with_scattering_by_density_of_states_microvolt_per_K": {"300 K": [530, 333, 152, 14], "600 K": [585, 409, 214, 28], "900 K": [335, 398, 245, 47]}, "seebeck_coefficient_by_axis_microvolt_per_K": {"best conducting": {"300 K": [560, 362, 172, 26], "600 K": [595, 429, 233, 51], "900 K": [255, 396, 265, 72]}, "second": {"300 K": [564, 367, 180, 35], "600 K": [603, 441, 245, 66], "900 K": [240, 404, 282, 95]}, "third": {"300 K": [539, 341, 149, 78], "600 K": [256, 451, 271, 203], "900 K": [-387, 47, 389, 246]}}, "conductivity_over_relaxation_time_1e18_per_ohm_m_s": {"300 K": [0.034, 0.34, 3.3, 25], "600 K": [0.033, 0.3, 3.0, 23], "900 K": [0.17, 0.32, 2.6, 20]}, "conductivity_over_relaxation_time_by_axis_1e18_per_ohm_m_s": {"best conducting": {"300 K": [0.08, 0.79, 7.6, 54], "600 K": [0.074, 0.69, 6.7, 49], "900 K": [0.36, 0.72, 5.8, 42]}, "second": {"300 K": [0.022, 0.22, 2.1, 19], "600 K": [0.022, 0.21, 2.0, 18], "900 K": [0.12, 0.23, 1.9, 15]}, "third": {"300 K": [0.0016, 0.016, 0.14, 1.1], "600 K": [0.0018, 0.013, 0.13, 1.7], "900 K": [0.039, 0.031, 0.17, 2.5]}}, "undoped_seebeck_coefficient_microvolt_per_K": {"600 K": 201, "900 K": 154}, "undoped_seebeck_coefficient_with_scattering_by_density_of_states_microvolt_per_K": {"600 K": 397, "900 K": 307}, "undoped_seebeck_coefficient_by_axis_microvolt_per_K": {"best conducting": {"600 K": 281, "900 K": 212}, "second": {"600 K": 247, "900 K": 193}, "third": {"600 K": -636, "900 K": -420}}, "undoped_conductivity_over_relaxation_time_1e18_per_ohm_m_s": {"600 K": 0.01, "900 K": 0.17}, "undoped_conductivity_over_relaxation_time_by_axis_1e18_per_ohm_m_s": {"best conducting": {"600 K": 0.022, "900 K": 0.34}, "second": {"600 K": 0.0066, "900 K": 0.11}, "third": {"600 K": 0.0024, "900 K": 0.043}}, "undoped_carriers_of_each_sign_per_cm3": {"600 K": 2.2e+17, "900 K": 4.1e+18}, "fermi_level_below_the_valence_band_top_eV": {"300 K": [-0.11, -0.05, 0.02, 0.21], "600 K": [-0.27, -0.15, -0.02, 0.2], "900 K": [-0.33, -0.26, -0.08, 0.18]}, "conductivity_mass_in_electron_masses": {"300 K": [0.82, 0.82, 0.86, 1.1], "600 K": [0.93, 0.93, 0.95, 1.2], "900 K": [1.1, 1.1, 1.1, 1.4]}, "seebeck_mass_in_electron_masses": {"300 K": [1.7, 1.7, 1.6, 0.98], "600 K": [1.5, 1.4, 1.4, 0.99], "900 K": [1.3, 1.3, 1.3, 1.0]}, "highest_power_factor_over_relaxation_time_1e10_W_per_m_K2_s": {"300 K": 9.9, "600 K": 18, "900 K": 24}, "doping_at_that_power_factor_per_cm3": {"300 K": 1e+20, "600 K": 2e+20, "900 K": 3e+20}, "seebeck_coefficient_at_that_power_factor_microvolt_per_K": {"300 K": 161, "600 K": 172, "900 K": 182}, "gap_of_these_bands_eV": 0.72}, "ground_state": {"method": "r²SCAN+rVV10", "program": "dft", "energy_above_hull_meV_per_atom": 117, "magnetic_order": "none"}, "notes_on_the_results": {"notes": ["The undoped crystal's own electrons and holes change the coefficient by 10 μV/K or more up to 10¹⁸ per cm³ at 600 K and up to 10¹⁹ at 900 K, and the second set's often at heavier doping and lower temperature too. Those values hang on the gap, and on giving electrons and holes the same relaxation time. r²SCAN usually makes a gap too narrow. HSE06 gives these bands a gap of 1.09 eV.", "The bands have a gap of 0.72 eV, against a gap of 0.82 eV without spin–orbit coupling.", "Within 0.3 eV of their top, the valence bands have maxima at a point near k = (0.74, 0.43, −0.01) (2 valleys, in one spin–orbit branch). Here k is in the reciprocal axes of the conventional cell. Valleys with a barrier of under 15 meV between them count as one. Where the coupling parts the spins, a valley that is named for a point may lie beside it. Where two bands cross, the interpolation can make the crossing look like a valley.", "The sums count the calculated bands' states within 1.2 eV of the band edges, with BoltzTraP2's limit on the Fermi function's argument (fd._FD_XMAX) set to 60. For the second set, our script finds the mean squared velocity at each energy in bins of 0.005 meV, on up to eight randomly shifted k-meshes.", "BoltzTraP2 interpolated the bands from 1,439 k-points that symmetry leaves distinct, and misses further points near the edges by about 1 meV. The crystal's lattice planes lie up to 9.0 Å apart, so each k-point near a band edge was put on a line of 12 across the zone, at right angles to those planes. As a check, the sums were repeated with lines of half as many, and with a Fourier series that is smoother from one line to the next, each time with other random shifts. That changes the given tables of Seebeck coefficients and conductivities by 2% or less, with a coefficient's size taken as at least 86 μV/K and at most 500.", "The undoped values hang on the gap, and the coefficient above all on the assumption that electrons and holes have the same relaxation time. At 300 K so few carriers cross the gap that they aren't given.", "The values without an axis are for grains of all orientations side by side. In so low a symmetry the axes are the conductivity's principal ones, which are found anew at each doping and temperature. It can conduct under 5% as well along the third as it does at best, so the coefficient there is of little use, and a few carriers of the other sign can set it."]}, "run_times": {"this_property": ["r²SCAN single point, 2 runs (10 atoms): 11 s (36 k-points) and 24 s (120 k-points) on 4 vCPUs (AMD EPYC).", "r²SCAN single point with band energies, 2 runs (10 atoms, 81 k-points): 11 s (bands at 51 k-points) and 23 s (bands at 113 k-points) on 16 vCPUs (AMD EPYC).", "r²SCAN+SOC single point with band energies, 4 runs (10 atoms, 60 k-points): from 40 s (bands at 36 k-points) to 1.9 min (bands at 203 k-points) on 16 vCPUs (AMD EPYC), summing to 5.3 min.", "r²SCAN+SOC single point with band energies, 5 runs (10 atoms, 60 k-points): from 2.5 min to 6.2 min (both of those: bands at 197 k-points) on 16 vCPUs (Intel Xeon), summing to 24 min.", "BoltzTraP2, band interpolation and Boltzmann transport, 3 runs (10 atoms, 20 bands): from 25 s (1,229 irreducible k-points) to 27 s (1,439 irreducible k-points) on 4 vCPUs, summing to 78 s.", "BoltzTraP2, band interpolation and search for valleys (10 atoms, 20 bands, 458 irreducible k-points): 4 s on 4 vCPUs (AMD EPYC).", "Together these used 8.1 vCPU-hours."]}}